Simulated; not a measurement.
{"formula": "V2OF7", "space_group": "Pc", "property": "Bader charges", "method": {"name": "r²SCAN+U+rVV10 (U = 1 eV on V), with Bader's analysis of the density", "program": "our DFT code", "known_error": "In our tests on over 100 crystals, our DFT code's and VASP's mean charges of an element differed by 0.01 e in the median, and by about 0.3 e at most, in perchlorates, where our DFT code's match a calculation with all the electrons."}, "notes": ["Sites are numbered by element in the order of the structure's list, and are given only where an element's atoms differ by 0.05 e or more.", "A Bader charge is not an oxidation state: in a salt it's usually smaller, and in an alloy it also counts how the atoms share the space.", "Our own script averages the atoms' charges, and gives any maximum of the density on a bond between two like atoms of a non-metal or metalloid to those atoms.", "The remaining notes are on the crystal's structure and ground state.", "In our tests on five chlorides and bromides, the gap in r²SCAN with a U was up to 1.5 eV too narrow. We have tested no fluoride, whose gap may be several eV too narrow.", "r²SCAN+U+rVV10 can choose the wrong magnetic order, or give one to a crystal that really has none.", "A U can give moments to a compound with one d electron that really has none, as it does the metal SrVO₃, and VO₂, whose ions really pair."], "caution": "The crystal's structure or ground state is in some doubt; see the notes after the results.", "structure": {"cell": {"a": 5.314, "b": 4.867, "c": 9.236, "beta": 105.73}, "sites": [["V", "2a", 0, 0.0574, 0], ["V", "2a", 0.3725, 0.5691, 0.2429], ["O", "2a", 0.2529, 0.086, 0.6118], ["F", "2a", -0.2243, -0.0207, 0.0968], ["F", "2a", 0.1577, 0.2484, 0.8625], ["F", "2a", 0.0589, 0.5898, 0.6032], ["F", "2a", 0.3893, 0.286, 0.3561], ["F", "2a", 0.5411, 0.4768, 1.117], ["F", "2a", 0.6638, 0.2646, 0.8633], ["F", "2a", 0.9055, 0.1966, 0.3666]], "relaxed_in": "r²SCAN+U+rVV10 (U = 1 eV on V)", "starting_structure": "a calculated one from the Alexandria database"}, "values": {"mean_charges_e": {"V": 2.47, "O": -0.8, "F": -0.59}, "charges_of_unlike_sites_e": {"V1": 2.52, "V2": 2.42, "F1": -0.51, "F2": -0.69, "F3": -0.68, "F4": -0.54, "F5": -0.52, "F6": -0.67, "F7": -0.52}, "mean_basin_volumes_Å3": {"V": 6.4, "O": 12.9, "F": 12.7}}, "ground_state": {"method": "r²SCAN+U+rVV10", "program": "our DFT code", "energy_above_hull_meV_per_atom": 26, "magnetic_order": "ferromagnetic", "kind_of_order_is_decided_in_this_method": false}, "notes_on_the_results": {"notes": ["The remaining notes are on the crystal's structure and ground state.", "The crystal's relaxation moved far from the starting structure.", "The crystal's strongest bonds, judged by their lengths, formed chains before its relaxation, and now form a three-dimensional network.", "The magnetic order is undecided, since the lowest states are too close to rank with confidence.", "The gap depends on the order: in r²SCAN+U+rVV10 and on the same k-points, another state, with opposed spins and no net moment, has a gap that is 0.07 eV wider."]}, "run_times": {"this_property": ["Our DFT code, r²SCAN+U+rVV10 single point with Bader charges (20 atoms, 168 k-points, spin-polarised): 2.3 min on 16 vCPUs (Intel Xeon)."]}}